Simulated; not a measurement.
{"material": "amorphous Zr₆₆Pd₂₁N₁₃", "family": "amorphous metals", "design": {"base": "Zr", "second": "N", "second_percent": 13, "third": "Pd", "third_percent": 21, "fourth": null, "fourth_percent": 0}, "nominal_atomic_percent": {"N": 13.0, "Pd": 21.0, "Zr": 66.0}, "method": "One cell of this glass, which learned potentials quenched from the melt and DFT then relaxed. One cell's values scatter about the glass's. Where there is nitrogen, springs keep its atoms from pairing while a cell is hot, so a real melt might lose that nitrogen as gas. So fast a quench leaves more disorder than a real glass has, and the composition may really crystallise or unmix. VASP then calculated the cells in r²SCAN at one k-point, without spin. A cell counts as relaxed if no force is over 0.15 eV/Å. For the moduli, our DFT code relaxed the atoms of this cell further, to a tolerance of 0.01 eV/Å, in r²SCAN at one k-point, at VASP's volume and with spin treated as in VASP. No atom moved by more than 0.04 Å. Our DFT code then relaxed the atoms again under each of six strains, at ±1%. A cell gives no moduli if an atom then moves by over 0.15 Å. One k-point is coarse for a metal, so a finer mesh could move the moduli either way. The moduli are Voigt's averages, an upper bound. Neighbours are counted within the mean of their solid-angle shells (but within 0.4 Å of the sum of their covalent radii for a pair with N), and their means are over the atoms. The mean bond length averages each kind of bond's median. The formation energy is from the elements' crystals and molecules, whose runs had their own cutoff and k-meshes, with no correction.", "check_against_measurements": {"summary": "Against measurements on amorphous metals, this method's mean error, and its root-mean-square error in a change, were: density 3% high and 9% (31 cases); Young's modulus 9% low and 17% (58 cases, and 2 with no value). Over amorphous materials of all sorts, they were 1% high and 2% for 50 bond lengths, and 1% high and 13% for 53 coordination numbers. No formation energy or thermal conductivity was compared. Magnetisations were compared almost only for alloys rich in Fe, Co and Ni. The spins start parallel, so a dilute alloy can keep a moment here and really be no ferromagnet, as Co₄₅Y₅₅ did, with 0.12 T. Moduli for which DFT relaxed the atoms under strain, as here, weren't compared with measurements. In those that were, a learned potential proposed how the atoms shift, which relaxes them less fully, and so gives stiffer values. So this record's method is probably further below measured moduli, on average, than that comparison shows.", "properties": {"density": {"bar": "missed, with an error in a change of 9%, against a bar of 5.5% and 80% for predicting no change", "least_change_taken_as_resolved": "10%"}, "Young's modulus": {"bar": "unchecked", "least_change_taken_as_resolved": "22%"}}}, "atoms_in_the_cell": {"N": 12, "Pd": 21, "Zr": 65}, "density_g_per_cm3": 7.42, "youngs_modulus_gpa": 73.936, "mean_coordination": 11.755, "mean_bond_length_angstrom": 2.998, "formation_energy_ev_per_atom": -0.657, "bulk_modulus_gpa": 121.053, "shear_modulus_gpa": 26.439, "failures": [], "structure_from_the_learned_potential": {"cubic_cell_side_angstrom": 12.32, "positions_angstrom": {"N": [[2.54, 9.842, 5.388], [1.322, 0.161, 11.115], [1.314, 1.502, 4.596], [5.11, 5.918, 8.547], [9.287, 4.168, 9.742], [10.196, 0.843, 6.723], [9.442, 1.002, 9.392], [2.865, 3.514, 1.297], [11.028, 8.95, 4.296], [9.975, 11.894, 3.275], [3.346, 6.436, 10.666], [8.152, 11.804, 5.553]], "Pd": [[10.508, 9.177, 8.734], [8.203, 10.325, 0.493], [5.962, 3.608, 10.881], [6.259, 10.883, 8.471], [4.45, 6.926, 4.601], [0.568, 7.848, 8.681], [10.769, 10.655, 11.74], [7.468, 7.801, 12.279], [11.304, 6.195, 0.691], [5.266, 10.224, 1.282], [5.645, 2.643, 8.006], [1.887, 5.135, 4.526], [1.899, 5.47, 7.591], [2.503, 7.175, 2.633], [3.53, 10.582, 9.425], [7.722, 3.481, 6.116], [4.183, 0.361, 7.373], [6.363, 8.822, 5.096], [7.286, 8.726, 2.504], [12.051, 2.131, 1.228], [2.564, 11.193, 2.255]], "Zr": [[11.807, 6.895, 3.565], [10.741, 8.036, 11.256], [10.401, 10.96, 5.35], [6.807, 5.601, 4.283], [11.527, 1.015, 10.627], [12.095, 0.179, 3.478], [9.586, 4.772, 4.494], [10.814, 11.78, 8.35], [1.185, 6.089, 10.725], [3.574, 5.262, 0.159], [8.199, 8.137, 9.607], [0.782, 8.386, 0.962], [7.137, 2.402, 2.817], [1.161, 10.352, 7.139], [4.927, 0.305, 2.824], [6.658, 4.68, 1.065], [1.969, 0.589, 9.016], [8.22, 9.93, 6.953], [7.856, 11.199, 3.383], [2.328, 1.899, 2.662], [10.48, 9.833, 2.308], [4.19, 9.811, 6.834], [5.328, 2.415, 5.291], [9.005, 8.118, 4.43], [9.403, 1.369, 4.757], [8.939, 6.566, 1.948], [9.691, 3.611, 1.565], [1.85, 2.428, 11.695], [11.363, 8.127, 6.375], [4.501, 5.16, 6.556], [5.232, 7.223, 1.757], [2.467, 2.84, 6.065], [5.614, 6.6, 10.659], [3.792, 4.347, 9.446], [12.28, 1.207, 6.357], [11.199, 3.933, 11.256], [0.775, 9.663, 4.039], [9.75, 0.495, 1.288], [10.072, 2.794, 8.16], [8.767, 6.616, 6.826], [7.307, 4.788, 8.635], [3.411, 11.94, 11.989], [12.151, 3.168, 3.952], [3.31, 7.612, 8.83], [1.067, 4.752, 1.638], [8.434, 2.372, 10.801], [8.644, 5.539, 11.328], [10.63, 5.876, 8.965], [6.095, 7.586, 7.532], [0.663, 3.33, 8.879], [2.668, 12.088, 5.089], [5.959, 11.811, 5.519], [0.889, 10.223, 10.356], [6.772, 0.316, 0.348], [2.098, 7.634, 5.768], [4.641, 2.388, 0.582], [5.396, 0.815, 9.951], [5.779, 9.814, 10.933], [4.105, 9.56, 3.736], [11.953, 4.936, 6.321], [8.513, 11.55, 10.328], [8.09, 0.697, 7.5], [3.266, 8.444, 11.889], [0.543, 11.771, 0.714], [4.164, 4.384, 3.088]]}}, "structure_relaxed_by_dft": {"cubic_cell_side_angstrom": 12.309, "positions_angstrom": {"N": [[2.548, 9.831, 5.343], [1.312, 0.088, 11.083], [1.304, 1.523, 4.586], [5.122, 5.917, 8.555], [9.319, 4.188, 9.744], [10.176, 0.847, 6.719], [9.449, 0.991, 9.412], [2.877, 3.454, 1.279], [11.021, 8.937, 4.275], [9.936, 11.91, 3.296], [3.308, 6.339, 10.595], [8.164, 11.822, 5.554]], "Pd": [[10.501, 9.129, 8.733], [8.118, 10.308, 0.54], [5.972, 3.527, 10.873], [6.212, 11.014, 8.529], [4.522, 6.968, 4.522], [0.546, 7.704, 8.543], [10.719, 10.529, 11.747], [7.357, 7.832, 0.055], [11.231, 6.199, 0.807], [5.248, 10.242, 1.202], [5.883, 2.632, 8.013], [1.884, 5.098, 4.452], [1.99, 5.37, 7.529], [2.475, 7.159, 2.643], [3.461, 10.485, 9.445], [7.799, 3.526, 6.129], [4.165, 0.573, 7.338], [6.375, 8.842, 5.279], [7.083, 8.682, 2.646], [12.063, 2.109, 1.226], [2.638, 11.289, 2.264]], "Zr": [[11.753, 6.871, 3.522], [10.852, 7.91, 11.199], [10.388, 10.957, 5.356], [6.839, 5.591, 4.328], [11.481, 1.007, 10.619], [12.073, 0.18, 3.455], [9.605, 4.848, 4.548], [10.83, 11.755, 8.341], [1.151, 6.016, 10.674], [3.548, 5.174, 0.094], [8.189, 8.109, 9.713], [0.792, 8.379, 1.007], [7.231, 2.544, 2.824], [1.073, 10.309, 7.058], [5.044, 0.369, 2.886], [6.614, 4.659, 0.961], [1.915, 0.445, 8.95], [8.212, 9.952, 7.066], [7.828, 11.141, 3.401], [2.292, 1.875, 2.654], [10.467, 9.834, 2.293], [4.094, 9.925, 6.879], [5.41, 2.509, 5.301], [8.975, 8.158, 4.435], [9.34, 1.352, 4.757], [8.8, 6.58, 1.994], [9.876, 3.675, 1.543], [1.875, 2.339, 11.622], [11.357, 8.149, 6.329], [4.569, 5.221, 6.518], [5.108, 7.238, 1.708], [2.495, 2.843, 5.982], [5.587, 6.569, 10.701], [3.847, 4.29, 9.401], [12.228, 1.25, 6.324], [11.219, 3.925, 11.192], [0.78, 9.654, 3.977], [9.718, 0.479, 1.299], [10.072, 2.825, 8.122], [8.695, 6.714, 6.832], [7.316, 4.855, 8.665], [3.385, 11.81, 11.93], [12.106, 3.205, 3.964], [3.253, 7.556, 8.776], [1.132, 4.731, 1.638], [8.456, 2.396, 10.811], [8.687, 5.567, 11.354], [10.598, 5.886, 8.912], [6.041, 7.695, 7.678], [0.672, 3.242, 8.836], [2.629, 12.081, 5.082], [5.978, 11.834, 5.591], [0.823, 10.145, 10.326], [6.764, 0.302, 0.346], [2.143, 7.612, 5.678], [4.627, 2.295, 0.602], [5.284, 0.906, 9.94], [5.691, 9.722, 10.81], [4.201, 9.647, 3.793], [12.026, 4.996, 6.331], [8.544, 11.532, 10.367], [8.097, 0.698, 7.538], [3.18, 8.339, 11.767], [0.507, 11.755, 0.693], [4.274, 4.352, 3.07]]}}, "run_times": ["tight r²SCAN relaxation in our DFT code, 6 runs (98 to 102 atoms): 37 to 95 s each on 16 vCPUs (AMD EPYC).", "r²SCAN relaxations in our DFT code at a strain of each sign, 13 runs (98 to 102 atoms): 70 to 383 s each on 16 vCPUs (AMD EPYC, Intel Xeon)."]}